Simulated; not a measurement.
{"formula": "La4Y3ScTe8", "space_group": "R-3m", "property": "orbital make-up of the electronic states", "method": {"name": "r²SCAN+rVV10, with Löwdin's projections of the states", "program": "our DFT code", "known_error": "In our tests on 61 crystals, our DFT code and VASP agreed within 0.05 eV on a centre and 1 point on a share nine times in ten, but another choice of orbitals often changes a share by 10 to 60% of itself, and typically moves a centre by 0.1 eV, or by 0.3 for an early metal's d and 0.7 for a metal's p."}, "notes": ["Our DFT code projects the states on free atoms' orbitals, made orthogonal by Löwdin's method, and our own script averages over energy, so counts and shares are approximate.", "A shell's centre is the mean energy of the middle 80% of its filled states, over all its element's atoms, and its marks are the means around their 10% and 90% points. Its count includes its share of the bonds, so a formally empty shell has one too.", "Energies are from the Fermi level, and states are counted down to −12 eV, or −17 for La 5d, Y 4d, Sc 3d, Te 5s and Te 5p. A shell may have gaps between its marks, so its centre is a mean and needn't be a level. Weight in a distant band can pull a mark far out, and the centre too.", "Densities of states are of both spins, and are converged to about 5%, except beside narrow peaks and in dips. Those at the Fermi level are averaged over about 0.1 eV, so beside a steep edge they take in its tail.", "The rest of the states lies in shells that aren't named, such as most elements' outer s, or in no orbital, as between the atoms. Most metals' empty p shells aren't projected on, so their neighbours' counts and shares take in part of that weight.", "The d shells of La, Y and Sc are wide enough to take in part of the neighbours' states, so their weight in the filled states and at the Fermi level can be too high.", "The f shell of La is empty in the free atom, so its count is mixed in from other states, and its weight in the filled states and at the Fermi level depends much on the projection.", "These states are calculated without spin–orbit coupling, which would split Te 5p."], "values": {"filled_shells": {"La 5d": {"electrons_per_atom": 2.3, "centre_eV": null, "lower_mark_eV": null, "upper_mark_eV": -0.3}, "La 4f": {"electrons_per_atom": 0.2, "centre_eV": -1.9, "lower_mark_eV": -4.5, "upper_mark_eV": -0.1}, "Y 4d": {"electrons_per_atom": 2.2, "centre_eV": null, "lower_mark_eV": null, "upper_mark_eV": -0.3}, "Sc 3d": {"electrons_per_atom": 1.9, "centre_eV": -2.56, "lower_mark_eV": -6.6, "upper_mark_eV": -0.2}, "Te 5s": {"electrons_per_atom": 1.6, "centre_eV": -12.59, "lower_mark_eV": -12.9, "upper_mark_eV": -12.4}, "Te 5p": {"electrons_per_atom": 4.4, "centre_eV": -4.32, "lower_mark_eV": -5.5, "upper_mark_eV": -3.4}}, "states_at_the_fermi_level_per_eV_per_atom": 0.63, "mean_states_per_eV_per_atom_in_ranges_from_the_fermi_level": {"−1.5 to 0 eV": 0.32, "−0.3 to 0 eV": 0.56, "0 to 0.3 eV": 0.74, "0 to 1.5 eV": 2.06}, "shares_at_the_fermi_level_percent": {"La 5d": 38, "Y 4d": 24, "Sc 3d": 14, "La 4f": 10, "Te 5p": 6, "the rest": 7}, "states_at_the_fermi_level_per_eV_per_atom_of_its_element": {"La 5d": 0.96, "La 4f": 0.24, "Y 4d": 0.81, "Sc 3d": 1.42, "Te 5s": 0.006, "Te 5p": 0.076}}, "structure": {"cell": {"a": 8.786, "c": 22.096}, "sites": [["La", "3a", 0, 0, 0], ["La", "9e", 0.5, 0, 0], ["Y", "9d", 0.5, 0, 0.5], ["Sc", "3b", 0, 0, 0.5], ["Te", "6c", 0, 0, 0.2442], ["Te", "18h", 0.1632, 0.8368, 0.576]], "relaxed_in": "r²SCAN+rVV10", "starting_structure": "a calculated one from the Alexandria database"}, "ground_state": {"method": "r²SCAN+rVV10", "program": "our DFT code", "energy_above_hull_meV_per_atom": 25, "magnetic_order": "none"}, "notes_on_the_results": {"notes": ["Part of La 5d lies far down, among the s bands, which pull its lower mark down to −8.7 eV, and can pull its centre too, which comes out at −3.06 eV, so neither is given as a value.", "Part of Y 4d lies far down, among the s bands, which pull its lower mark down to −9.2 eV, and can pull its centre too, which comes out at −3.38 eV, so neither is given as a value.", "Within 1.5 eV of the Fermi level the density of states, per eV and atom and averaged over about 0.1 eV, is highest (5.91) at the upper end of that range. Within 1.5 eV of the Fermi level it is lowest (0.090) at the lower end of that range."]}, "run_times": {"this_property": ["Our DFT code, r²SCAN+rVV10 single point with density of states (16 atoms, 5×5×5 k-mesh, 9×9×9 k-mesh for the density of states): 55 s on 16 vCPUs (Intel Xeon)."]}}